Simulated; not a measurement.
{"formula": "ScAl", "space_group": "Pm-3m", "property": "a structure, formation energy and energy above competing phases from up to four learned potentials", "method": {"name": "a look by learned potentials, starting from the crystal as relaxed in r²SCAN", "program": "UPET 0.3.1; MACE 0.3.16; ASE 3.30", "run_in": "the learned potential PET-MAD", "as_run": ["Learned potentials relaxed the crystal again, with its symmetry kept, so the structure and all values here come from their relaxations and not from DFT's. They give no moments and no gap. This is PET-MAD's structure."], "in_general": "Up to four learned potentials, and not DFT, relax the crystal, its elements and its likeliest competing phases: PET-MAD 1.6 and PET-OMATPES, which learned r²SCAN, and PET-OMat and MACE-MPA-0, which learned PBE. The first that suits it gives the values. None has dispersion or tells magnetic orders apart. For nine in ten dense, nonmagnetic crystals, volume was within 1% of r²SCAN's, and energy above competing phases within 25 meV per atom. ASE relaxes each structure, and our own scripts compare their energies. A gas is taken as a solid, with a fixed correction to r²SCAN's gas in the potentials that learned that functional."}, "notes": ["potential | learned from | space group | volume (Å³ per atom) | formation energy (eV per atom) | height above the lowest mixture (meV per atom) | height above the formula's lowest other listed structure (meV per atom)", "Fixed settings of the potentials' relaxations of a crystal and its competing phases, unless a run says otherwise: BFGS moves the atoms and the cell together, in steps of up to 0.15 Å, until the forces are under 0.003 eV/Å or ten energies in a row lie within 0.04 meV per atom. It stops after 300 steps, or fewer in a cell of over 20 atoms, and has then settled only if its energy moved by under 2 meV per atom in the last fifth of those steps."], "values": {"volume_in_a_learned_potential_at_its_own_relaxed_structure_in_Å³_per_atom": 19.19, "formation_energy_in_a_learned_potential_at_its_own_relaxed_structures_in_eV_per_atom": -0.481, "energy_above_competing_phases_in_a_learned_potential_at_its_own_relaxed_structures_in_meV_per_atom": 8}, "structure": {"cell": {"a": 3.37}, "sites": [["Sc", "1a", 0, 0, 0], ["Al", "1b", 0.5, 0.5, 0.5]], "relaxed_in": "r²SCAN", "starting_structure": "a calculated one from the Materials Project"}, "notes_on_the_results": {"notes": ["Learned potentials relaxed the crystal again, with its symmetry kept, so the structure and all values here come from their relaxations and not from DFT's. They give no moments and no gap. This is PET-MAD's structure.", "Relaxed ScAl: space group Pm-3m, 2 atoms in the primitive cell, 19.19 Å³ per atom, 3.11 g/cm³", "{\"group\": \"Pm-3m\", \"cell\": {\"a\": 3.373}, \"sites\": [[\"Sc\", \"1a\", 0, 0, 0], [\"Al\", \"1b\", 0.5, 0.5, 0.5]]}", "Neighbours: Sc has 8 Al at 2.92 Å and 6 Sc at 3.37 Å. Al has 8 Sc at 2.92 Å [cube]. The shortest Al–Al distance is 3.37 Å.", "PET-MAD | r²SCAN | Pm-3m | 19.19 | −0.481 | −19 | 8", "PET-OMATPES | r²SCAN | Pm-3m | 19.14 | −0.465 | −15 | 8", "PET-OMat | PBE | Pm-3m | 19.32 | −0.449 | −24 | 7", "MACE-MPA-0 | PBE | Pm-3m | 19.55 | −0.447 | −28 | 8", "Each potential's energies are on its own scale. It relaxed the elements too, and the listed phases that were likeliest to compete: 9 compounds of other formulas and 3 other structures of this formula. In PET-MAD the energy above these competing phases is 8 meV per atom, which is the height above the lowest other listed structure.", "In PET-MAD, the lowest mixture is 50% Sc₂Al (structure by analogy, space group Pnma) and 50% ScAl₂ (from the Materials Project, space group Fd-3m), by atoms. In PET-OMATPES, PET-OMat and MACE-MPA-0, it is 50% Sc₂Al (from the Materials Project, space group P6_3/mmc) and 50% ScAl₂ (from the Materials Project, space group Fd-3m), by atoms. In each potential, the formula's lowest other listed structure is ScAl (from OQMD, space group Pbam).", "Relaxing the crystal took 2 steps in PET-MAD, 2 steps in PET-OMATPES (from PET-MAD's result), 2 steps in PET-OMat and 2 steps in MACE-MPA-0."]}, "run_times": {"this_calculation": ["The learned potentials MACE-MPA-0, PET-MAD, PET-OMat and PET-OMATPES, relaxation in each, 17 runs: from 16 s (1 atom) to 37 s (40 atoms) on 4 vCPUs, summing to 7.3 min."]}}